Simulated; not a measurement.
{"formula": "VNiIr2", "space_group": "R-3m", "property": "Mössbauer parameters", "of": {"nucleus": "193Ir"}, "method": {"name": "r²SCAN", "program": "dft", "known_error": "These runs use the DFT code's usual PAW data, as the ground state did."}, "notes": ["The hyperfine field rests on the calculated magnetic order, leaves out its orbital and dipolar parts, which can be as large, and isn't given as a value. It has hardly been tested at this nucleus, and may be several times off.", "Spin–orbit coupling is left out, which can move the gradients at and beside Ir. In our tests it moved some heavy elements' by next to nothing, and Bi's in Bi₂Se₃ by over half.", "The gradients are those of the magnetic state, whose order, uneven filling of the orbitals or slight distortion can give a site a gradient or an asymmetry that the structure's symmetry forbids."], "caution": "The crystal's structure or ground state is in some doubt; see the notes after the results.", "structure": {"cell": {"a": 5.357, "c": 18.909}, "sites": [["V", "3a", 0, 0, 0], ["V", "6c", 0, 0, 0.218], ["Ni", "9e", 0.5, 0, 0], ["Ir", "18h", 0.1652, 0.8348, 0.5589]], "relaxed_in": "r²SCAN", "starting_structure": "a guess, made by putting other elements into another crystal's structure, and relaxing or resizing it with learned potentials"}, "values": {"sites": {"Ir": {"isomer_shift_mm_per_s": 1.02, "quadrupole_splitting_mm_per_s": 0.72, "Vzz_1e21_V_per_m2": 4.6, "asymmetry": 0.37, "Vzz_axis": "at right angles to c (towards a neighbouring V)", "contact_hyperfine_field_T": null}}}, "ground_state": {"method": "r²SCAN", "program": "dft", "energy_above_hull_meV_per_atom": 14, "magnetic_order": "ferromagnetic", "kind_of_order_is_decided_in_this_method": false}, "notes_on_the_results": {"notes": ["The parameters are for atoms at rest. Velocities are for the γ ray of 73 keV. The splitting has the sign of eQVzz, for the ground level's tabulated quadrupole moment Q of +751 mb (Stone, IAEA, INDC(NDS)-0833, 2021).", "At Ir the calculation gives a contact hyperfine field of −2.8 T, counted as positive along the crystal's net spin moment.", "By Löwdin's projections in the DFT code, Ir's d orbitals hold 7.92 electrons, and dxy + dx²−y² − (dxz + dyz)/2 − dz² is −0.04, with z along the axis of Vzz. These counts move charge from anions to cations, so they compare only between sites with like neighbours, and to about 0.03 electron. A positive imbalance makes Vzz more positive, but uneven p orbitals, which aren't counted, often outweigh it.", "The isomer shift is against Ir metal, from the density at the nucleus by a straight line that is fitted to the measured shifts of 7 sites. So few sites make the known error itself unsure, and five of them are complex ions, which we calculated in salts of our own choice.", "The remaining notes are on the crystal's structure and ground state.", "The magnetic order is undecided, since the lowest states are too close to rank with confidence. DFT often gives a metal weak moments that the real one lacks, so this one's may not be real."]}, "run_times": {"this_property": ["r²SCAN single point with electric field gradients (12 atoms, 1,600 k-points, spin-polarised): 2.5 min on 16 vCPUs (Intel Xeon).", "r²SCAN single point with electric field gradients on a coarser k-mesh as a check (12 atoms, 675 k-points, spin-polarised): 2.7 min on 4 vCPUs (Intel Xeon).", "r²SCAN single point (12 atoms, 784 k-points, spin-polarised): 28 s on 16 vCPUs (AMD EPYC).", "Together these used 59 vCPU-minutes."]}}